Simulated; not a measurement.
{"fragment": "HCO", "formula": "CHO", "covered_by": "(MeCp)*, 3 in the cell, or 1.9 a nm²", "abbreviations": {"MeCp": "methylcyclopentadienyl, C6H7"}, "face": "Ru(0001)", "about": "Part of a network of reactions for the thermal atomic layer deposition of Ru on itself. The slab was cut from the crystal at rev-vdW-DF2's lattice (a = 2.711, c = 4.276 Å), and is 6.4 Å thick, with its lowest 50% of atoms held. In rev-vdW-DF2's tests of this slab with Cl, CO and an adatom, a finer k-mesh than the energies' moved an energy of adsorption by up to 0.01 eV (0.5%), a wider cell (where the site was the same) by 0.01 eV (0.6%), and more held layers by 0.07 eV (3.3%), where the percentages are of those energies' mean size.", "method": "Plane-wave PAW DFT in our DFT code. rev-vdW-DF2 made the structures and vibrations, from starts that learned potentials proposed, and r²SCAN+rVV10, optB88-vdW and RPBE are single points on those structures. optB88-vdW is close kin to rev-vdW-DF2, so their agreement shows little. RPBE has no dispersion, so it binds large fragments too weakly, to the slab and to each other. A star marks what is adsorbed. Energies are electronic, with no zero-point energy unless they say so. PET-MAD ran with D3 dispersion. The slab is Ru100, with its lowest 50 atoms held, in a cell of 1.59 nm² by 22.5 Å, with a dipole correction. Its k-mesh is 2×2 shifted for structures and 3×3 shifted for energies, which are extrapolated from a Gaussian smearing of 0.2 eV. Each energy had a search for lower electronic states. rev-vdW-DF2's also tested for a magnet, and the other methods have spin only where it found one. In a bond or a structure the slab's atoms are marked (s) and the layer's (l), and z is from the slab's highest atom under the layer alone. Atoms count as bonded within 1.22 times the sum of their covalent radii plus 0.1 Å, and hollows of different stacking aren't told apart. Wavenumbers are with the slab held still, so by the reduced mass the stretch of a bond to one of its atoms is too low, by up to about half where that atom is much the lighter. The layer is held still too, so the stretch of a heavy atom's bond to one of its light atoms can be several times too low. The layer's copies are spectators, and whatever the equation names is added to them. Every structure has that same count, which stay whole on the slab but are arranged anew, and its energy is taken against the layer alone, as its own search arranged it, which needn't be the lowest way. What is added can squeeze the spectators into the rest of a small cell, which can cost more than on a wide face at this coverage. Only a metal atom that is added, bare or in a complex, may bond to spectators, and not if one of its ligands is their like. Any other bond to one counts as another species, and so as another step. Whether such a layer would form, or last at a process's temperature, isn't tested here.", "the_layer_alone_in_rev-vdW-DF2": {"copies_by_their_bonds": {"C to 1 Ru (×5)": 2, "C to 1 Ru (×4); C to 2 Ru": 1}}, "known_errors": ["Against 9 binding energies of H, O and small molecules on Ru, Rh and Ir, derived from measurements, the mean absolute error was 0.33 eV (29% of the mean size) in rev-vdW-DF2, 0.49 (43%) in r²SCAN+rVV10, 0.33 (29%) in optB88-vdW and 0.29 (25%) in RPBE. In rev-vdW-DF2, all of them were too strong. RPBE's error is mostly that of NH₃ and two alkanes, which it binds too weakly or not at all. In rev-vdW-DF2, 7 differences between them of over 0.2 eV (0.61 on average) were 25% off, and 100% had the right sign. So rev-vdW-DF2 missed our pass mark (0.2 eV and 25%, with differences under 50% off and 85% right in sign). Trends between faces are barely tested. No measured case had a halogen, a precursor or a large ligand, or was on Mo or a compound.", "That check is of clean faces. Among spectators only two values were checked, water's binding among O on Ru and CO's barrier to burning among O on Rh (with 0.44 of a layer, against the measured 0.5), and the mean absolute error was 0.18 eV (20% of the mean size) in rev-vdW-DF2, 0.33 (37%) in r²SCAN+rVV10, 0.18 (21%) in optB88-vdW and 0.27 (30%) in RPBE. These are too few for a pass.", "A lower arrangement may exist. A fragment that is no step's reactant has seldom had such a start.", "Of 161 random states and tops on covered faces, a search twice as long from another seed found one lower by over 0.1 eV for 29 (18%), by 1.12 eV at most, and only a higher one for 25. It found one for 1 of the 2 that had none.", "In 14 random cases with no spin in the narrower cells, VASP's r²SCAN+rVV10 gave the saddles' heights over their two ends within 0.008 eV of this program's on average (1.0% of their mean size), and 0.04 eV at worst."], "search": "The learned potential PET-MAD relaxed 73 starts, and then 32 changes to the lowest. Some were set aside, as it broke up (7 starts); it bonded to a spectator (7 starts); a spectator broke up (1 start). Another learned potential relaxed the lowest again. DFT relaxed 4 of the proposed structures.", "reaction": "CH4(g) + H2O(g) → HCO* + 2.5 H2(g)", "its_energy_eV": {"covered": {"rev-vdW-DF2": 1.05, "r²SCAN+rVV10": 1.16, "optB88-vdW": 0.98, "RPBE": 1.81, "range": "0.83 eV, 66% of their mean size (0.18 eV without RPBE)", "signs": "agree"}}, "in_rev-vdW-DF2": {"bonded": "C to 1 Ru; O to 1 Ru", "bonds_to_the_slab_Å": {"C1–Ru(s)": [1.98], "O3–Ru(s)": [2.15]}, "own_bonds_Å": {"C1–H2": 1.12, "C1–O3": 1.28}, "bader_charge_e": -0.51, "bader_charges_e": {"C1": 0.54, "H2": 0.03, "O3": -1.08}, "work_function_eV": {"the_layer_alone": 3.84, "with_it": 3.85}, "wavenumbers_cm-1": "87 197 216 356 529 741 1218 1307 2784", "to_the_nearest_spectators_Å": ["O3–H(l) 2.59", "O3–H(l) 2.83", "C1–H(l) 3.08"], "structure_Å": "C1 0.00 0.00 1.79; H2 0.35 0.49 2.74; O3 -0.68 -1.07 1.97; Ru(s) 0.38 0.75 0.01; Ru(s) -0.97 -1.56 -0.11; H(l) -1.73 -3.37 2.51; H(l) -3.04 0.46 2.26; H(l) -1.63 2.50 2.52"}, "notes": ["So that value says nothing of the layer's effect, and isn't given."], "doubts": ["Some of these results are doubtful; see the notes after them."], "notes_on_the_results": {"doubts": ["In rev-vdW-DF2 2 of 4 starts of HCO* didn't stay as they were. The lowest of those became CO* + H*, 1.02 eV below the given state, which may be short-lived."]}, "run_times": ["a search for a fragment's layers with the learned potential PET-MAD (217 atoms): 6,153 s on 16 vCPUs (AMD EPYC).", "anneals by molecular dynamics, and relaxations with a learned potential, and not DFT (139 atoms): 61 s on one shared H100.", "relaxations with a learned potential, and not DFT, 2 runs (139 to 142 atoms): 2 to 3 s each on one shared H100.", "rev-vdW-DF2 relaxation of a slab in our DFT code, 8 runs (139 to 142 atoms): 289 to 903 s each on 16 vCPUs (AMD EPYC, Intel Xeon).", "rev-vdW-DF2 single point on a slab in our DFT code, with a search for lower electronic states, 4 runs (139 to 142 atoms): 71 to 1,599 s each on 16 vCPUs (AMD EPYC, Intel Xeon).", "a search for a fragment's poses with the learned potential PET-MAD (103 atoms): 257 s on 16 vCPUs (AMD EPYC).", "a search for a fragment's poses among spectators with the learned potential PET-MAD (142 atoms): 665 s on 16 vCPUs (AMD EPYC).", "r²SCAN+rVV10 single point on a slab in our DFT code, with a search for lower electronic states, 2 runs (139 to 142 atoms): 377 to 557 s each on 16 vCPUs (AMD EPYC, Intel Xeon).", "optB88-vdW single point on a slab in our DFT code, with a search for lower electronic states, 2 runs (139 to 142 atoms): 137 to 279 s each on 16 vCPUs (Intel Xeon).", "RPBE single point on a slab in our DFT code, with a search for lower electronic states, 2 runs (139 to 142 atoms): 64 to 197 s each on 16 vCPUs (AMD EPYC, Intel Xeon).", "rev-vdW-DF2 force constants of an adsorbate by finite differences in our DFT code (142 atoms): 764 s on 16 vCPUs (Intel Xeon)."]}